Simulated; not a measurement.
{"formula": "YbVO4", "space_group": "I4_1/amd", "property": "relaxed structure and ground state", "method": {"name": "vdW-DF3-opt2", "program": "VASP 6.6.1", "in_general": "The crystal is relaxed with density functional theory in VASP, a plane-wave PAW code, using vdW-DF3-opt2, a nonlocal van der Waals functional, with spin. DFT starts from a learned potential's guess (PET-MAD or PET-OMat) where that lies near the starting structure, and from the starting structure too where the guess goes far. A few collinear magnetic orders are tried wherever a moment survives, and the relaxation keeps the starting symmetry unless such an order lowers it. All this is at 0 K, for perfectly ordered crystals, without zero-point energy, spin–orbit coupling or a Hubbard U. VASP gives the energies, forces and stresses, and our own optimiser moves the atoms and the cell, with the stress corrected for the finite cutoff.", "caveats": ["The ground state's runs didn't search the filling of the open d or f shell, so a state of lower energy, perhaps with a gap, may have been missed."]}, "notes": ["Yb's 4f electrons are in the valence. Functionals often place such levels poorly, and we haven't tested vdW-DF3-opt2 on them."], "caution": "Some of these results are doubtful; see the notes after them.", "values": {"volume_Å3_per_atom": 12.99, "density_g_per_cm3": 6.14, "formation_energy_eV_per_atom": -2.91, "band_gap_eV": 0.0, "magnetic_order": "ferromagnetic", "net_spin_moment_μB_per_formula_unit": 1.0, "largest_atomic_spin_moment_μB": 0.82}, "structure": {"origin_choice": 2, "cell": {"a": 7.063, "c": 6.248}, "sites": [["Yb", "4a", 0, 0.75, 0.125], ["V", "4b", 0, 0.25, 0.375], ["O", "16h", 0, 0.0628, 0.2008]], "relaxed_in": "vdW-DF3-opt2", "starting_structure": "a calculated one from the Materials Project", "before_relaxation": {"space_group": "I4_1/amd", "origin_choice": 2, "cell": {"a": 7.285, "c": 6.414}, "sites": [["Yb", "4a", 0, 0.75, 0.125], ["V", "4b", 0, 0.25, 0.375], ["O", "16h", 0, 0.0632, 0.2066]]}}, "notes_on_the_results": {"notes": ["Relaxed YbVO₄: space group I4_1/amd, 12 atoms in the primitive cell, 12.99 Å³ per atom, 6.14 g/cm³", "Neighbours: Yb has 8 O (4 at 2.26 and 4 at 2.43 Å) [distorted YbO₈ triangular dodecahedron]. V has 4 O at 1.71 Å [VO₄ tetrahedron, angles 101 to 114°]. O has 1 V at 1.71 Å and 2 Yb at 2.26 and 2.43 Å. The shortest Yb–V distance is 3.12 Å, Yb–Yb 3.86 Å and V–V 3.86 Å.", "Formation energy: −2.910 eV per atom, from fcc Yb (space group Fm-3m), bcc V (space group Im-3m) and O₂ molecules.", "Magnetism: ferromagnetic, with a net moment of 1.00 μB per formula unit (μ₀M = 0.150 T). The moments within atomic spheres, whose radii are about 0.4 of each atom's shortest bond and so grow with it, are Yb 0.82, O 0.04 μB.", "This is the lowest state found from 21 collinear starts. On one structure close to the final one, rougher runs with fewer k-points give the states these energies in meV per Yb, by the share of Yb–Yb pairs that are opposed: parallel with another filling of the orbitals, −6.3; parallel, 0; half at 3.86 Å and all at 5.86 Å, +14.3; 1/4 at 3.86 Å and half at 5.86 Å, +14.8; all at 3.86 Å and all at 5.86 Å, +20. With each relaxed and with the full k-points, the best other state lies 11.8 meV per Yb higher. The list leaves out further states, from +16.7 up.", "The starting symmetry leaves electrons in a partly filled degenerate level, so strains that split it were tried too, and led to this state.", "Spin–orbit coupling, which is left out here, splits an f shell's levels by itself, so the real crystal may have no such gain and no such distortion.", "Band gap (vdW-DF3-opt2): none, so it is a metal. The density of states at the Fermi level, averaged over about 0.1 eV, is 1.94 per eV per atom. Its spin polarisation is 100%, in favour of the minority spin. It is a half-metal: the majority spin has a gap of 2.98 eV, with the Fermi level 0.42 eV above the gap's lower edge."]}, "run_times": {"this_calculation": ["VASP, vdW-DF3-opt2 single point, 19 runs (12 atoms): from 2.0 min (3×3×3 k-mesh, spin-polarised, light settings) to 32 min (96 k-points, spin-polarised, light settings) on 16 vCPUs, summing to 1.9 h.", "VASP, vdW-DF3-opt2 single point, 13 runs (spin-polarised): from 6.4 min (24 atoms, 48 k-points, light settings) to 7.4 h (48 atoms, 96 k-points) on 32 vCPUs, summing to 26 h.", "The learned potential PET-OMat, finite-difference Hessian to precondition DFT's relaxation, 8 runs: from 9 s to 18 s (both of those: 24 atoms) on 4 vCPUs, summing to 94 s.", "VASP, vdW-DF3-opt2 relaxation, 3 runs (12 atoms, spin-polarised): from 17 min (5×5×5 k-mesh, 4 steps) to 1.9 h (288 k-points, 6 steps) on 16 vCPUs (AMD EPYC), summing to 2.9 h.", "VASP, vdW-DF3-opt2 relaxation, 4 runs (24 atoms, spin-polarised): from 2.7 h (72 k-points, 3 steps) to 6.5 h (180 k-points, 3 steps) on 32 vCPUs, summing to 19 h.", "VASP, vdW-DF3-opt2 relaxation, unfinished (48 atoms, 96 k-points, spin-polarised): 5.0 h on 32 vCPUs (Intel Xeon).", "VASP, vdW-DF3-opt2 single point with band energies (12 atoms, 288 k-points, bands at 175 k-points, spin-polarised): 26 min on 16 vCPUs (AMD EPYC).", "Together these used 1698 vCPU-hours."]}}